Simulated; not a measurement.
{"formula": "C3H6IN3S2", "space_group": "C2/c", "property": "band gap", "method": {"name": "HSE06, without phonons or spin–orbit coupling, but for the values that name the coupling", "program": "dft", "known_error": ""}, "notes": ["HSE06's band edges were sought on its k-mesh, at points where the ground state's bands lie at or near their edges, and where its own levels pointed to a narrower gap. So a place that symmetry doesn't fix is usually taken from those bands, and is only rough.", "The change that spin–orbit coupling makes to the gap is from HSE06 made self-consistent with it.", "Coordinates of k are in the reciprocal axes of the conventional cell."], "values": {"band_gap_eV": 3.44, "gap_type": "indirect, but nearly direct", "valence_top_at": "zone-boundary point k = (0, 1, 0)", "conduction_bottom_at": "near k = (0.5, 0, 0.07)", "least_direct_gap_eV": 3.47, "least_direct_gap_at": "zone-boundary point k = (0, 1, 0)", "band_gap_with_spin_orbit_eV": 3.26, "least_direct_gap_with_spin_orbit_eV": 3.28}, "structure": {"cell": {"a": 10.979, "b": 18.893, "c": 8.125, "beta": 109.31}, "sites": [["C", "8f", 0.1733, 0.0936, 0.3504], ["C", "8f", 0.1864, 0.2205, 0.2078], ["C", "8f", 0.2014, 0.4005, 0.835], ["H", "8f", 0.0853, 0.0676, 0.5282], ["H", "8f", 0.0909, 0.4165, 0.9919], ["H", "8f", 0.1026, 0.2096, 0.0931], ["H", "8f", 0.1295, -0.0032, 0.4183], ["H", "8f", 0.1298, 0.4922, 0.8945], ["H", "8f", 0.1964, 0.2775, 0.2298], ["N", "8f", 0.1247, 0.0496, 0.4385], ["N", "8f", 0.1379, 0.4389, 0.916], ["N", "8f", 0.2242, 0.0655, 0.2384], ["S", "8f", 0.1647, 0.1833, 0.3999], ["S", "8f", 0.1691, 0.3098, 0.8278], ["I", "4e", 0, 0.3893, 0.25], ["I", "4e", 0, 0.8708, 0.25]], "relaxed_in": "r²SCAN+rVV10", "starting_structure": "a measured one from the Crystallography Open Database"}, "ground_state": {"method": "r²SCAN+rVV10", "program": "dft", "energy_above_hull_meV_per_atom": 139, "band_gap_eV": 2.73, "band_gap_with_spin_orbit_eV": 2.57, "magnetic_order": "none"}, "notes_on_the_results": {"notes": ["At their nearest, the two edges' k-points lie 0.29 Å⁻¹ apart."]}, "run_times": {"this_property": ["HSE06 single point with band energies, 2 runs (60 atoms): 16 s (6 k-points, bands at 2 k-points) and 59 s (12 k-points, bands at 4 k-points) on 32 vCPUs.", "HSE06+SOC single point with band energies (60 atoms, 6 k-points, bands at 2 k-points): 2.9 min on 32 vCPUs (Intel Xeon).", "Together these used 2.2 vCPU-hours."]}}